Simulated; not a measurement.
{"formula": "La2PSe", "space_group": "R-3m", "property": "optical response and colour of a metal", "method": {"name": "r²SCAN+rVV10", "program": "dft", "known_error": "In our tests on 21 metals, its reflectance near 633 nm missed the measured one by 4 percentage points in the median, but by 19 to 28 in copper, TiN and AuAl₂, and in an earlier test by 38 in VN."}, "notes": ["The spectrum is that of independent particles, without local fields or spin–orbit coupling. The free electrons' damping isn't calculated, but taken as 0.1 eV. The transitions between bands are smeared by 0.1 eV, and their lifetimes, which would smooth peaks and dips, are left out.", "A reflectance is a flat surface's at normal incidence, and the colour is that of its mirror reflection in daylight. They and ε are means over polarisations. The film is free-standing and has that mean ε, and the sunlight is AM1.5G. The sphere is far smaller than the wavelength, and a value for a range is a mean over photon energy.", "r²SCAN+rVV10 misplaces the f levels of La, so the transitions from or to them are unreliable.", "The lowest plasmon is taken as the first energy at which ε₁ rises through zero with an ε₂ under 2, or under 5 if that zero is sharp. The strongest peak of energy loss can lie far higher."], "values": {"unscreened_plasma_energy_of_free_electrons_eV": 4.09, "least_unscreened_plasma_energy_over_polarisations_eV": 3.83, "polarisation_of_plasmon_and_onset": "none, as they are those of the mean ε", "lowest_plasmon_eV": 1.53, "interband_onset_eV": null, "width_of_clear_window_above_plasmon_eV": 0.58, "reflectance_percent": {"450 nm": 28, "550 nm": 22, "633 nm": 14, "650 nm": 12}, "permittivity_at_633_nm": {"ε1": 4.6, "ε2": 0.92}, "interband_ε2": {"0.5 eV": 6.4, "0.75 eV": 5.0, "1 eV": 1.9, "1.25 eV": 0.86, "1.5 eV": 0.52, "2 eV": 0.76, "3 eV": 4.9, "5 eV": 7.9}, "colour_CIELAB": {"L*": 53, "a*": -10, "b*": -11, "C*": 14}, "sunlight_absorbed_by_an_opaque_piece_percent": 59, "daylight_through_a_10_nm_film_percent": 74, "width_of_hyperbolic_range_eV": 0.0, "absorption_of_a_small_sphere_in_water_um2_per_um3": {"400 to 700 nm": 8.2, "700 to 1350 nm": 24}, "mean_interband_ε2_from_800_to_2500_nm": 3.1}, "structure": {"cell": {"a": 4.269, "c": 21.189}, "sites": [["La", "6c", 0, 0, 0.2553], ["P", "3a", 0, 0, 0], ["Se", "3b", 0, 0, 0.5]], "relaxed_in": "r²SCAN+rVV10", "starting_structure": "a calculated one from the Alexandria database"}, "ground_state": {"method": "r²SCAN+rVV10", "program": "dft", "energy_above_hull_meV_per_atom": 0, "magnetic_order": "none"}, "notes_on_the_results": {"notes": ["The free electrons' plasma energy is 4.09 eV (4.2 across c and 3.8 along c). With the transitions between bands, the lowest plasmon lies at 1.53 eV, where the mean ε₁ rises through zero and ε₂, with the free electrons' part, is 0.95. By axis, the lowest plasmons are: 1.54 eV across c and 1.52 eV along c.", "Up to 8 eV, the mean ε₂ of the transitions between bands has local peaks of 6.0 at 2.7 eV, 9.3 at 4.7 eV and 8.8 at 7.0 eV. It is already over 1 at 0.3 eV, the lowest energy that is looked at, so no onset is given. But it falls under 1 higher up. Counting only energies below 5 eV, it stays there longest from 1.20 eV, and that stretch ends at 2.12 eV. It stays under 1 from the plasmon up to 2.12 eV, which is a clear window of 0.58 eV.", "Between 0.5 and 5 eV, a small sphere of it in water absorbs with its most prominent peak at 1.32 eV, where its cross-section for each volume is 107 μm² per μm³ and ε is −3.5 + 1.1i for the polarisation that absorbs most. The sphere's plasmon needs ε₁ near −3.5 and a small ε₂.", "From 6.72 eV to 7.09 eV, ε₁ is negative for one polarisation and positive for another. But to count as hyperbolic it has to be larger in size than ε₂ in both, and no such range is 0.05 eV wide. Within that stretch it comes nearest at 7.03 eV, where ε is −0.92 + 8.5i across c and 1.1 + 9.3i along c."]}, "run_times": {"this_property": ["r²SCAN+rVV10 single point with independent-particle optics (4 atoms, 500 k-points, 56 empty bands, k·p interpolation between the k-points): 12 min on 4 vCPUs (AMD EPYC)."]}}